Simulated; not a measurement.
{"formula": "GdAlO3", "space_group": "Pm-3m", "property": "magnetic ground state among collinear orders", "method": {"name": "r²SCAN", "program": "dft", "known_error": "On compounds whose moments are Gd's in our tests, it told rightly whether a magnet has a net moment or is an antiferromagnet in 74 of 88, and gave a net moment to 14 of the 68 antiferromagnets. Its competing phases and elements may have used one too. Put on one zero, their energies agreed within 0.13 meV per atom in nine of ten, but about one magnetic run in fifty ended in another state."}, "notes": ["The moments are spins alone, and a site's is that within a sphere whose radius is about 0.4 of its atom's shortest bond.", "The gap in r²SCAN is typically 20 to 30% too narrow, by our tests."], "caution": "Some of these results are doubtful; see the notes after them.", "structure": {"cell": {"a": 3.705}, "sites": [["Gd", "1a", 0, 0, 0], ["Al", "1b", 0.5, 0.5, 0.5], ["O", "3c", 0, 0.5, 0.5]], "relaxed_in": "r²SCAN", "starting_structure": "a calculated one from the Materials Project"}, "values": {"magnetic_order": "antiferromagnetic", "kind_of_order_is_decided_in_this_method": true, "net_moment_μB_per_formula_unit": 0.0, "site_moments_μB": {"Gd": [6.94, -6.94]}, "list_of_orders": [{"order": "the ground state's order (spins opposed in all of the Gd–Gd pairs at 3.70 Å and none at 5.24 Å)", "energy_meV_per_magnetic_atom": -1.4}, {"order": "spins opposed in 2/3 of the Gd–Gd pairs at 3.70 Å and 2/3 at 5.24 Å", "energy_meV_per_magnetic_atom": -1.0}, {"order": "spins opposed in 1/3 of the Gd–Gd pairs at 3.70 Å and 2/3 at 5.24 Å", "energy_meV_per_magnetic_atom": -0.7}, {"order": "parallel spins", "energy_meV_per_magnetic_atom": 0}]}, "ground_state": {"method": "r²SCAN", "program": "dft", "energy_above_hull_meV_per_atom": 70}, "notes_on_the_results": {"notes": ["By their coarse meshes of k-points, the list's energies can be several meV off.", "The crystal lies 70 meV per atom above another structure of this formula, a measured one (COD 2014561) in space group Pnma.", "Spins are opposed in all of the Gd–Gd pairs at 3.70 Å and in none at 5.24 Å. The spins form alternating (111) layers, 2.1 Å apart. The pairs that O bridges at over 140° are Gd–O–Gd at 5.24 Å (180°), all parallel.", "This is the lowest state found from four collinear starts. The list's distances and energies, per Gd, are from rougher runs with fewer k-points, on the structure relaxed from parallel spins. With the full k-points, and relaxed only where that promised a gain, this state lies 1.4 meV per Gd below parallel spins. Relaxing this order promised next to no gain, so its structure is the one to which the parallel start relaxed."]}}